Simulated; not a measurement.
{"formula": "Sc2Se2S", "space_group": "C2/m", "property": "infrared spectrum", "method": {"name": "r²SCAN, from the harmonic vibrations at Γ and the Born charges", "program": "dft", "known_error": "In our tests of r²SCAN on 200 measured infrared and Raman lines of 41 crystals, half of the frequencies were within 1.6% and nine in ten within 7%, soft ones worst, but no intensity was compared with a measurement."}, "notes": ["By symmetry, the optical modes are 6Ag + 6Bg, seen in Raman spectra alone; and 6Au + 9Bu, seen in infrared spectra alone.", "The lines are at their harmonic, transverse frequencies. Stability away from Γ wasn't calculated. Only some are described one by one, mostly the strongest. Intensities are areas, averaged over directions and for a mole of the formula as it's written. A relative one has the largest as 100. Brackets give the direction of the field that is absorbed. Only the main shares of the kinetic energy are given. A line with no motion named may still stretch bonds."], "structure": {"cell": {"a": 6.526, "b": 11.458, "c": 6.487, "beta": 107.19}, "sites": [["Sc", "2a", 0, 0, 0], ["Sc", "2d", 0, 0.5, 0.5], ["Sc", "4g", 0, 0.3375, 0], ["Se", "8j", 0.2423, 0.164, 0.2519], ["S", "4i", 0.2745, 0, 0.7683]], "relaxed_in": "r²SCAN", "starting_structure": "a calculated one, made by putting other elements into a structure from the Materials Project or the Crystallography Open Database and relaxing it with the learned potential PET-OMat"}, "values": {"infrared_active_lines": 15, "strongest_line_cm-1": 168, "its_intensity_km_per_mol": 749, "total_intensity_km_per_mol": 3475, "highest_polar_longitudinal_frequency_cm-1": 357, "lines": [{"frequency_cm-1": 102, "symmetry": "Bu (⊥ b)", "relative_intensity": 11, "raman_active": false, "kinetic_energy": "Sc 50%, Se 45%"}, {"frequency_cm-1": 152, "symmetry": "Bu (⊥ b)", "relative_intensity": 21, "raman_active": false, "kinetic_energy": "Sc 63%, Se 35%"}, {"frequency_cm-1": 168, "symmetry": "Bu (⊥ b)", "relative_intensity": 100, "raman_active": false, "kinetic_energy": "Sc 62%, Se 38%", "motion": "stretches Sc–Se"}, {"frequency_cm-1": 172, "symmetry": "Au (∥ b)", "relative_intensity": 34, "raman_active": false, "kinetic_energy": "Sc 67%, Se 27%", "motion": "stretches Sc–Se"}, {"frequency_cm-1": 195, "symmetry": "Au (∥ b)", "relative_intensity": 35, "raman_active": false, "kinetic_energy": "Sc 53%, Se 47%", "motion": "stretches Sc–Se"}, {"frequency_cm-1": 215, "symmetry": "Bu (⊥ b)", "relative_intensity": 51, "raman_active": false, "kinetic_energy": "Sc 78%, Se 18%", "motion": "stretches Sc–Se"}, {"frequency_cm-1": 249, "symmetry": "Au (∥ b)", "relative_intensity": 71, "raman_active": false, "kinetic_energy": "S 67%, Sc 29%", "motion": "stretches Sc–S"}, {"frequency_cm-1": 251, "symmetry": "Bu (⊥ b)", "relative_intensity": 48, "raman_active": false, "kinetic_energy": "S 68%, Sc 22%", "motion": "stretches Sc–S"}, {"frequency_cm-1": 286, "symmetry": "Bu (⊥ b)", "relative_intensity": 40, "raman_active": false, "kinetic_energy": "Sc 64%, S 34%", "motion": "stretches Sc–S and Sc–Se"}, {"frequency_cm-1": 322, "symmetry": "Bu (⊥ b)", "relative_intensity": 10, "raman_active": false, "kinetic_energy": "Sc 81%", "motion": "stretches Sc–Se"}], "all_absorbing_lines_cm-1": [102, 119, 137, 143, 152, 168, 172, 195, 196, 215, 249, 251, 272, 286, 322], "their_relative_intensities": [11, 4, 20, 14, 21, 100, 34, 35, 6, 51, 71, 48, 0, 40, 10]}, "ground_state": {"method": "r²SCAN", "program": "dft", "energy_above_hull_meV_per_atom": 8, "magnetic_order": "none"}, "notes_on_the_results": {"notes": ["The Born charges, as means over directions and each element's atoms, are 3.93 for Sc, −2.60 for Se and −2.66 for S.", "The remaining notes are on the crystal's structure and ground state.", "At its size, the gap in r²SCAN is typically 20 to 40% too narrow, by our tests, and can be under half the real one."]}, "run_times": {"this_property": ["r²SCAN DFPT Γ-point phonons, permittivity and Born charges with their ground state (10 atoms, 80 k-points, 96-point k-mesh for the field's response in a reduced basis): 8.9 min on 16 vCPUs (Intel Xeon)."]}}